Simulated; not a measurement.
{"series": "The cleavage of D5₁₃ Ni2Al3", "what_changes": "the plane", "about": "These values are gathered from the members' own records, and the series may have further members that aren't given here. A pair of members is compared in the methods that have both. The methods disagree on it if two put it in opposite orders, each by more than any stated margin, and it's otherwise too close to tell if one is within that margin. Signs are counted likewise. A percentage is null where the mean size is within the margin. Agreement between methods doesn't show that they're right.", "quantities": [{"quantity": "the lowest relaxed work of separation, in J/m²", "methods_and_checks": ["The work of separation is the energy to part the crystal at a cut, per unit area, and so is the sum of the two new faces' energies. The rigid one moves the two sides apart with no atom relaxed, and the traction is its slope with the opening. r²SCAN relaxed a member in VASP 6.6.1 (a patched build), and any other functional is a single point on its structures, strained to its own lattice but for HSE06 and r²SCAN+rVV10. The main method missed its check against published measurements, most of them taken from abstracts or at second hand: Griffith's toughness was off by 64% (1.3 MPa√m) at the median of 12 measured planes of metallic crystals, and too low in 9, as plastic flow adds to the real one, and the order was right in 60% of the pairs whose measurements differ by over 30%. The plane of lowest toughness was one that is seen to cleave most readily in 36 of 47 crystals."], "members": [{"member": "(0 0 0 1)", "r2SCAN": 3.71, "PBEsol": 3.7, "RPBE": 3.14, "r2SCAN+rVV10": 4.09}, {"member": "(1 0 -1 0)", "r2SCAN": 3.86, "PBEsol": 3.85, "RPBE": 3.21, "r2SCAN+rVV10": 4.23}, {"member": "(1 1 -2 0)", "note": "No wider cell was searched.", "r2SCAN": 3.79, "PBEsol": 3.79, "RPBE": 3.07, "r2SCAN+rVV10": 4.19}, {"member": "(0 1 -1 2)", "note": "No wider cell was searched.", "r2SCAN": 4.09, "PBEsol": 4.06, "RPBE": 3.34, "r2SCAN+rVV10": 4.48}], "agreement": {"margin": 0.03, "all methods": {"on_each_member's_sign": {"agree": 4, "disagree": 0}, "on_each_pair's_order": {"agree": 5, "disagree": 1}}, "PBEsol against r2SCAN": {"on_each_member's_sign": {"agree": 4, "disagree": 0}, "on_each_pair's_order": {"agree": 6, "disagree": 0}, "mean_difference": -0.0125, "mean_absolute_difference_as_percent_of_the_mean_size": 0.3, "mean_absolute_difference_in_changes_between_members_as_percent_of_their_mean_size": 7.4}, "RPBE against r2SCAN": {"on_each_member's_sign": {"agree": 4, "disagree": 0}, "on_each_pair's_order": {"agree": 5, "disagree": 1}, "mean_difference": -0.672, "mean_absolute_difference_as_percent_of_the_mean_size": 17.4, "mean_absolute_difference_in_changes_between_members_as_percent_of_their_mean_size": 50.4}, "r2SCAN+rVV10 against r2SCAN": {"on_each_member's_sign": {"agree": 4, "disagree": 0}, "on_each_pair's_order": {"agree": 6, "disagree": 0}, "mean_difference": 0.385, "mean_absolute_difference_as_percent_of_the_mean_size": 10.0, "mean_absolute_difference_in_changes_between_members_as_percent_of_their_mean_size": 8.3}}}, {"quantity": "the rigid work of separation, in J/m²", "methods_and_checks": ["The work of separation is the energy to part the crystal at a cut, per unit area, and so is the sum of the two new faces' energies. The rigid one moves the two sides apart with no atom relaxed, and the traction is its slope with the opening. r²SCAN relaxed a member in VASP 6.6.1 (a patched build), and any other functional is a single point on its structures, strained to its own lattice but for HSE06 and r²SCAN+rVV10. The main method missed its check against published measurements, most of them taken from abstracts or at second hand: Griffith's toughness was off by 64% (1.3 MPa√m) at the median of 12 measured planes of metallic crystals, and too low in 9, as plastic flow adds to the real one, and the order was right in 60% of the pairs whose measurements differ by over 30%. The plane of lowest toughness was one that is seen to cleave most readily in 36 of 47 crystals."], "members": [{"member": "(0 0 0 1)", "r2SCAN": 3.81, "PBEsol": 3.76, "RPBE": 3.22, "r2SCAN+rVV10": 4.17}, {"member": "(1 0 -1 0)", "r2SCAN": 4.26, "PBEsol": 4.24, "RPBE": 3.48, "r2SCAN+rVV10": 4.66}, {"member": "(1 1 -2 0)", "note": "No wider cell was searched.", "r2SCAN": 3.86, "PBEsol": 3.86, "RPBE": 3.12, "r2SCAN+rVV10": 4.27}, {"member": "(0 1 -1 2)", "note": "No wider cell was searched.", "r2SCAN": 4.22, "PBEsol": 4.18, "RPBE": 3.43, "r2SCAN+rVV10": 4.62}], "agreement": {"margin": 0.03, "all methods": {"on_each_member's_sign": {"agree": 4, "disagree": 0}, "on_each_pair's_order": {"agree": 5, "disagree": 1}}, "PBEsol against r2SCAN": {"on_each_member's_sign": {"agree": 4, "disagree": 0}, "on_each_pair's_order": {"agree": 6, "disagree": 0}, "mean_difference": -0.0275, "mean_absolute_difference_as_percent_of_the_mean_size": 0.7, "mean_absolute_difference_in_changes_between_members_as_percent_of_their_mean_size": 9.9}, "RPBE against r2SCAN": {"on_each_member's_sign": {"agree": 4, "disagree": 0}, "on_each_pair's_order": {"agree": 5, "disagree": 1}, "mean_difference": -0.725, "mean_absolute_difference_as_percent_of_the_mean_size": 18.0, "mean_absolute_difference_in_changes_between_members_as_percent_of_their_mean_size": 37.4}, "r2SCAN+rVV10 against r2SCAN": {"on_each_member's_sign": {"agree": 4, "disagree": 0}, "on_each_pair's_order": {"agree": 6, "disagree": 0}, "mean_difference": 0.393, "mean_absolute_difference_as_percent_of_the_mean_size": 9.7, "mean_absolute_difference_in_changes_between_members_as_percent_of_their_mean_size": 8.8}}}, {"quantity": "the peak of the rigid traction, in GPa", "methods_and_checks": ["The work of separation is the energy to part the crystal at a cut, per unit area, and so is the sum of the two new faces' energies. The rigid one moves the two sides apart with no atom relaxed, and the traction is its slope with the opening. r²SCAN relaxed a member in VASP 6.6.1 (a patched build), and any other functional is a single point on its structures, strained to its own lattice but for HSE06 and r²SCAN+rVV10. The main method missed its check against published measurements, most of them taken from abstracts or at second hand: Griffith's toughness was off by 64% (1.3 MPa√m) at the median of 12 measured planes of metallic crystals, and too low in 9, as plastic flow adds to the real one, and the order was right in 60% of the pairs whose measurements differ by over 30%. The plane of lowest toughness was one that is seen to cleave most readily in 36 of 47 crystals."], "members": [{"member": "(0 0 0 1)", "r2SCAN": 24.9, "PBEsol": 23.7, "RPBE": 21.5, "r2SCAN+rVV10": 25.7}, {"member": "(1 0 -1 0)", "r2SCAN": 26.2, "PBEsol": 25.1, "RPBE": 21.8, "r2SCAN+rVV10": 27.0}, {"member": "(1 1 -2 0)", "note": "No wider cell was searched.", "r2SCAN": 26.4, "PBEsol": 25.5, "RPBE": 22.0, "r2SCAN+rVV10": 27.3}, {"member": "(0 1 -1 2)", "note": "No wider cell was searched.", "r2SCAN": 28.3, "PBEsol": 27.3, "RPBE": 23.8, "r2SCAN+rVV10": 29.1}], "agreement": {"margin": 0.3, "all methods": {"on_each_member's_sign": {"agree": 4, "disagree": 0}, "on_each_pair's_order": {"agree": 4, "disagree": 0, "too_close_to_tell": 2}}, "PBEsol against r2SCAN": {"on_each_member's_sign": {"agree": 4, "disagree": 0}, "on_each_pair's_order": {"agree": 5, "disagree": 0, "too_close_to_tell": 1}, "mean_difference": -1.05, "mean_absolute_difference_as_percent_of_the_mean_size": 4.0, "mean_absolute_difference_in_changes_between_members_as_percent_of_their_mean_size": 9.6}, "RPBE against r2SCAN": {"on_each_member's_sign": {"agree": 4, "disagree": 0}, "on_each_pair's_order": {"agree": 4, "disagree": 0, "too_close_to_tell": 2}, "mean_difference": -4.17, "mean_absolute_difference_as_percent_of_the_mean_size": 15.8, "mean_absolute_difference_in_changes_between_members_as_percent_of_their_mean_size": 31.7}, "r2SCAN+rVV10 against r2SCAN": {"on_each_member's_sign": {"agree": 4, "disagree": 0}, "on_each_pair's_order": {"agree": 5, "disagree": 0, "too_close_to_tell": 1}, "mean_difference": 0.825, "mean_absolute_difference_as_percent_of_the_mean_size": 3.1, "mean_absolute_difference_in_changes_between_members_as_percent_of_their_mean_size": 2.9}}}, {"quantity": "Griffith's toughness at its least, in MPa√m", "methods_and_checks": ["The work of separation is the energy to part the crystal at a cut, per unit area, and so is the sum of the two new faces' energies. The rigid one moves the two sides apart with no atom relaxed, and the traction is its slope with the opening. r²SCAN relaxed a member in VASP 6.6.1 (a patched build), and any other functional is a single point on its structures, strained to its own lattice but for HSE06 and r²SCAN+rVV10. The main method missed its check against published measurements, most of them taken from abstracts or at second hand: Griffith's toughness was off by 64% (1.3 MPa√m) at the median of 12 measured planes of metallic crystals, and too low in 9, as plastic flow adds to the real one, and the order was right in 60% of the pairs whose measurements differ by over 30%. The plane of lowest toughness was one that is seen to cleave most readily in 36 of 47 crystals."], "members": [{"member": "(0 0 0 1)", "r2SCAN": 1.03}, {"member": "(1 0 -1 0)", "r2SCAN": 0.97}, {"member": "(1 1 -2 0)", "note": "No wider cell was searched.", "r2SCAN": 0.96}, {"member": "(0 1 -1 2)", "note": "No wider cell was searched.", "r2SCAN": 1.04}]}]}